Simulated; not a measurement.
{"formula": "SrPt2Al9", "space_group": "I4_1/amd", "property": "optical response and colour of a metal", "method": {"name": "r²SCAN", "program": "dft", "known_error": "In our tests on 21 metals, its reflectance near 633 nm missed the measured one by 4 percentage points in the median, but by 19 to 28 in copper, TiN and AuAl₂, and in an earlier test by 38 in VN."}, "notes": ["The spectrum is that of independent particles, without local fields or spin–orbit coupling. The free electrons' damping isn't calculated, but taken as 0.1 eV. The transitions between bands are smeared by 0.1 eV, and their lifetimes, which would smooth peaks and dips, are left out.", "A reflectance is a flat surface's at normal incidence, and the colour is that of its mirror reflection in daylight. They and ε are means over polarisations. The film is free-standing and has that mean ε, and the sunlight is AM1.5G. The sphere is far smaller than the wavelength, and a value for a range is a mean over photon energy.", "The lowest plasmon is taken as the first energy at which ε₁ rises through zero with an ε₂ under 2, or under 5 if that zero is sharp. The strongest peak of energy loss can lie far higher. Over 8 eV ε₁ often grazes zero, so the plasmon can be many eV wide, and another zero could have counted. Its energy hasn't been tested against measurement."], "structure": {"origin_choice": 2, "cell": {"a": 10.733, "c": 7.194}, "sites": [["Sr", "4a", 0, 0.75, 0.125], ["Pt", "8d", 0, 0, 0.5], ["Al", "4b", 0, 0.25, 0.375], ["Al", "32i", 0.1225, 0.0479, 0.1837]], "relaxed_in": "r²SCAN", "starting_structure": "a calculated one from the Alexandria database"}, "values": {"unscreened_plasma_energy_of_free_electrons_eV": 3.49, "least_unscreened_plasma_energy_over_polarisations_eV": 2.25, "polarisation_of_plasmon_and_onset": "along c", "lowest_plasmon_eV": 15.94, "interband_onset_eV": null, "reflectance_percent": {"450 nm": 63, "550 nm": 63, "633 nm": 67, "650 nm": 68}, "permittivity_at_633_nm": {"ε1": -8.8, "ε2": 28}, "interband_ε2": {"0.5 eV": 95, "0.75 eV": 66, "1 eV": 55, "1.25 eV": 46, "1.5 eV": 36, "2 eV": 26, "3 eV": 17, "5 eV": 5.9}, "plasmonic_quality_−ε1/ε2_at_633_nm": 0.32, "colour_CIELAB": {"L*": 84, "a*": 2, "b*": 0, "C*": 2}, "sunlight_absorbed_by_an_opaque_piece_percent": 33, "daylight_through_a_10_nm_film_percent": 16, "width_of_hyperbolic_range_eV": 0.0, "absorption_of_a_small_sphere_in_water_um2_per_um3": {"400 to 700 nm": 11, "700 to 1350 nm": 2.9}, "mean_interband_ε2_from_800_to_2500_nm": 56}, "ground_state": {"method": "r²SCAN", "program": "dft", "energy_above_hull_meV_per_atom": 59, "magnetic_order": "none"}, "notes_on_the_results": {"notes": ["The free electrons' plasma energy is 3.49 eV (2.2 across c and 5.1 along c). The plasmon is given for light polarised along c, where the crystal conducts best. With the transitions between bands, the lowest plasmon lies at 15.94 eV, where that polarisation's ε₁ rises through zero and ε₂, with the free electrons' part, is 0.44.", "For light polarised along c, the ε₂ of the transitions between bands is already over 1 at 0.3 eV, the lowest energy that is looked at, so no onset is given. A clear window, in which it stays under 1 just above the plasmon, is looked for only where the plasmon lies under 5 eV.", "At 633 nm, by axis, ε is −4.7 + 33i across c and −17 + 17i along c. Depending on the polarisation, it reflects 64% across c and 74% along c, a contrast of 10 points.", "The absorption of a small sphere of it in water has no strong, clear peak between 0.5 and 5 eV, but rises to 90 μm² per μm³ by 5 eV. The sphere's plasmon needs ε₁ near −3.5 and a small ε₂.", "From 0.3 eV, the lowest energy that is looked at, to 1.78 eV, ε₁ is negative for one polarisation and positive for another. But to count as hyperbolic it has to be larger in size than ε₂ in both, and no such range is 0.05 eV wide. Within that stretch it comes nearest at 0.68 eV, where ε is 27 + 60i across c and −88 + 101i along c."]}, "run_times": {"this_property": ["r²SCAN single point with independent-particle optics (24 atoms, 160 k-points, 80-point k-mesh for the optics, 226 bands, k·p interpolation between the k-points): 50 s on 16 vCPUs (AMD EPYC)."]}}